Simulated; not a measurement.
{"formula": "Cu6WSiS8", "space_group": "P6_3mc", "property": "refractive index and optical absorption", "method": {"name": "r²SCAN by independent particles, moved to HSE06's gap, without excitons, local fields, phonons or spin–orbit coupling", "program": "dft", "known_error": "In our tests on 54 crystals with direct gaps over 1.2 eV, it missed the refractive index measured below the gap by 3% on average, while Abbe numbers were about a quarter too high, and absorption near the edge was often only half the measured."}, "notes": ["If p, d or f levels of W form a band edge, spin–orbit coupling mixes them, which can brighten a weak or forbidden transition, though not one that parity forbids.", "The onsets share the error of HSE06's gap. In our tests on nine compounds of Cu with an early transition metal, HSE06 was usually too wide, by 0.3 eV on average, and in two such oxides of Ag it was within 0.25.", "The remaining notes are on the crystal's structure and ground state.", "r²SCAN puts Cu's and Ag's filled d levels too high, so such a compound's gap is typically 0.6 to 1.1 eV too narrow, and can close."], "caution": "Some of these results are doubtful; see the notes after them.", "values": {"refractive_index_at_long_wavelengths": 2.65, "electronic_permittivity": 7.02, "refractive_index_at_589_nm": 2.96, "birefringence_at_long_wavelengths": 0.01, "birefringence_at_589_nm": 0.003, "abbe_number": null, "onset_of_direct_absorption_at_1_per_μm_eV": 2.29, "onset_above_band_gap_eV": 0.06, "onset_of_direct_absorption_at_10_per_μm_eV": 2.69, "direct_absorption_at_589_nm_per_μm": 0, "efficiency_of_an_ideal_solar_cell_0.5_μm_thick_by_direct_absorption_percent": 16.1}, "structure": {"cell": {"a": 7.459, "c": 12.28}, "sites": [["Cu", "6c", 0.1599, 0.8401, 0], ["Cu", "6c", 0.4962, 0.5038, 0.2494], ["W", "2b", "1/3", "2/3", 0.8773], ["Si", "2a", 0, 0, 0.246], ["S", "2a", 0, 0, 0.4205], ["S", "2b", "1/3", "2/3", 0.6939], ["S", "6c", 0.1581, 0.8419, 0.1864], ["S", "6c", 0.4982, 0.5018, 0.9377]], "relaxed_in": "r²SCAN", "starting_structure": "a guess, made by putting other elements into another crystal's structure, and relaxing or resizing it with learned potentials"}, "ground_state": {"method": "r²SCAN", "program": "dft", "energy_above_hull_meV_per_atom": 0, "magnetic_order": "none"}, "notes_on_the_results": {"notes": ["Every transition is moved up by 0.77 eV, which makes the least direct gap 2.26 eV, as in HSE06. The band gap in HSE06 is 2.23 eV, and without phonons nothing is absorbed between the two. The calculated cell is nearly 4 copies of a smaller one, whose bands it folds together, so the least direct gap here may be an indirect gap of that smaller cell.", "The transition across r²SCAN's least direct gap, at Γ in this cell's folded zone, is weak: its Kane energy 2|p|²/m is 0.01 eV, as a mean over polarisations (0.00 across c and 0.04 along c). Several states lie at each end, and the Kane energy is summed over those at one end. The first transition at that point whose mean Kane energy is 1 eV or more lies 0.88 eV higher.", "The polarisations' onsets lie close together: their spread, from where one reaches 1 per μm to where all do, is 0.01 eV.", "Up to 9 eV, the mean ε₂, smoothed by 0.1 eV, has peaks of 9.0 at 4.6 eV and 8.2 at 7.1 eV.", "The mean index rises by 0.3698 from 656 to 486 nm, for an Abbe number of 5.3, which doesn't count, since the crystal absorbs at or near those wavelengths.", "Sunlight (AM1.5G) offers 10.0 mA/cm² above the band gap of 2.23 eV, of which a film 500 nm thick on a mirror, with no reflection at its front, absorbs 9.0. With only the radiative loss of a perfect absorber with that gap, a film's efficiency would be 16.1%.", "Spin–orbit coupling, which is left out, narrows the band gap by 0.08 eV, and may move the onsets by as much."]}, "run_times": {"this_property": ["HSE06 single point with band energies (32 atoms, 48 k-points, bands at 5 k-points): 97 s on 32 vCPUs (AMD EPYC).", "r²SCAN single point with independent-particle optics (32 atoms, 48 k-points, 306 bands, k·p interpolation between the k-points): 2.8 min on 4 vCPUs (AMD EPYC).", "r²SCAN single point with independent-particle optics (32 atoms, 48 k-points, 1 k-point for the optics, 54 empty bands): 80 s on 4 vCPUs (AMD EPYC).", "Together these used 68 vCPU-minutes."]}}